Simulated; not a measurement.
{"formula": "Sr8CuIn2", "space_group": "C2/m", "property": "electric field gradients and quadrupole couplings", "method": {"name": "r²SCAN", "program": "dft", "known_error": "In our tests on 74 crystals, 83 quadrupole couplings of various elements lay typically 10% from the measured ones, and within 25% four times in five, though small ones can be far off."}, "notes": ["The gradients are for atoms at rest. Vzz is the tensor's principal value of largest size. A coupling is the size of eQVzz/h, for the isotope's tabulated quadrupole moment Q (Stone, IAEA, INDC(NDS)-0833, 2021). A site's number counts its element's sites in the structure's order.", "Spin–orbit coupling is left out, which can move the gradients at and beside In. In our tests it moved some heavy elements' by next to nothing, and Bi's in Bi₂Se₃ by over half."], "caution": "Some of these results are doubtful; see the notes after them.", "structure": {"cell": {"a": 20.408, "b": 5.749, "c": 7.875, "beta": 107.85}, "sites": [["Sr", "4i", 0.0958, 0, 0.432], ["Sr", "4i", 0.1587, 0, 0.9572], ["Sr", "4i", 0.2915, 0, 0.6964], ["Sr", "4i", 0.4718, 0, 0.207], ["Cu", "2a", 0, 0, 0], ["In", "4i", 0.3171, 0, 0.291]], "relaxed_in": "r²SCAN", "starting_structure": "a calculated one from the Alexandria database"}, "values": {"sites": {"Sr1": {"Vzz_1e21_V_per_m2": 3.68, "asymmetry": 0.78, "isotope": "87Sr", "quadrupole_coupling_size_MHz": 27.2, "highest_NQR_line_MHz": 4.3}, "Sr2": {"Vzz_1e21_V_per_m2": -1.54, "asymmetry": 0.44, "isotope": "87Sr", "quadrupole_coupling_size_MHz": 11.3, "highest_NQR_line_MHz": 1.86}, "Sr3": {"Vzz_1e21_V_per_m2": 1.49, "asymmetry": 0.36, "isotope": "87Sr", "quadrupole_coupling_size_MHz": 11.0, "highest_NQR_line_MHz": 1.81}, "Sr4": {"Vzz_1e21_V_per_m2": -3.5, "asymmetry": 0.59, "isotope": "87Sr", "quadrupole_coupling_size_MHz": 25.8, "highest_NQR_line_MHz": 4.18}, "Cu": {"Vzz_1e21_V_per_m2": -0.4, "asymmetry": 0.53, "Vzz_axis": "at 44° to its shortest bond (to Sr)", "isotope": "63Cu", "quadrupole_coupling_size_MHz": 2.15, "highest_NQR_line_MHz": 1.12}, "In": {"Vzz_1e21_V_per_m2": -8.19, "asymmetry": 0.59, "isotope": "115In", "quadrupole_coupling_size_MHz": 153, "highest_NQR_line_MHz": 24.7}}}, "ground_state": {"method": "r²SCAN", "program": "dft", "energy_above_hull_meV_per_atom": 62, "magnetic_order": "none"}, "notes_on_the_results": {"notes": ["At Cu, a coarser mesh of k-points changes the gradient by 11%.", "By Löwdin's projections, Cu's d orbitals hold 9.78 electrons, and dxy + dx²−y² − (dxz + dyz)/2 − dz² is 0.00, with z along the axis of Vzz. These counts move charge from anions to cations, so they compare only between sites with like neighbours, and to about 0.03 electron. A positive imbalance makes Vzz more positive, but uneven p orbitals, which aren't counted, often outweigh it.", "At Sr1, Sr2, Sr3, Sr4 and In, a coarser mesh of k-points may change the gradient by up to a quarter, or by 0.04 × 10²¹ V/m² where it is small."]}, "run_times": {"this_property": ["r²SCAN single point with electric field gradients, 2 runs (11 atoms): 18 s (200 k-points) and 27 s (450 k-points) on 16 vCPUs (AMD EPYC).", "r²SCAN single point (11 atoms, 200 k-points): 19 s on 16 vCPUs (AMD EPYC).", "Together these used 17 vCPU-minutes."]}}